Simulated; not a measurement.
{"formula": "Cu2SiS3", "space_group": "Cmc2_1", "property": "point defect", "of": {"defect": "P on Si's site"}, "method": {"name": "DD-RSH-CAM supercell at one k-point, with the atoms relaxed from where r²SCAN left them after a search in PBEsol, and corrected for its size, with r²SCAN's changes of energy in a larger supercell of 144 atoms", "program": "VASP 6.6.1, with our DFT code for the band gap and the permittivities, and pydefect 0.10.1 for the correction", "known_error": "Seventeen donors' levels were 0.19 eV from measured ones on average, but the six deeper than 0.1 eV were 0.4 off and the worst 1.7; those tests had no larger supercell and no relaxation in the hybrid."}, "notes": ["Charges from +1 to −1 were calculated, in a supercell of 72 atoms whose images lie 10.9 Å apart. There, at one mean-value k-point, away from Γ, VASP relaxed twelve defect structures with PBEsol, and then, with r²SCAN, the best at each charge that the defect held. A relaxation stops, often at its first step in the second functional, once it is predicted to gain under 4 meV more in the first or 8 meV in the second, and that gain is counted. One that runs out of steps may have up to 50 meV left. The size correction (after Kumagai and Oba) uses a static permittivity of 9.0 to 10.6 by axis.", "Only the nearest neighbours are listed, so longer bonds may be left out.", "The remaining notes are on the crystal's structure and ground state.", "r²SCAN puts Cu's and Ag's filled d levels too high, so such a compound's gap is typically 0.6 to 1.1 eV too narrow, and can close."], "caution": "Some of these results are doubtful; see the notes after them.", "structure": {"cell": {"a": 10.912, "b": 6.351, "c": 6.043}, "sites": [["Cu", "8b", 0.1614, 0.1638, 0], ["Si", "4a", 0, 0.3309, 0.471], ["S", "4a", 0, 0.3448, 0.8429], ["S", "8b", 0.1616, 0.177, 0.375]], "relaxed_in": "r²SCAN", "starting_structure": "a calculated one from the Materials Project"}, "values": {"host_band_gap_eV": 3.01, "stable_charges": [1, -1], "further_charges_may_be_stable": true, "transition_levels": [{"charges": "+1/-1", "above_valence_band_eV": 1.15, "below_conduction_band_eV": 1.86}]}, "ground_state": {"method": "r²SCAN", "program": "our DFT code", "energy_above_hull_meV_per_atom": 8, "magnetic_order": "none"}, "notes_on_the_results": {"notes": ["VASP then relaxed the perfect cell and three of the defect's structures in DD-RSH-CAM, on the same lattice. The perfect cell's atoms moved by up to 0.05 Å, which gained 0.50 eV, and the defect's structures were given the same moves beforehand. The valence-band top is the perfect cell's highest level, moved by r²SCAN's step from its k-point to the true top. The gap of 3.01 eV is DD-RSH-CAM's by our DFT code on r²SCAN's structure, plus the 0.16 eV by which relaxing widened it at the cell's k-point. DD-RSH-CAM's share of exact exchange falls from 100% at short range to 13% at long range, which is the inverse of the crystal's electronic permittivity, and is half way between at 0.4 Å. In our tests DD-RSH-CAM gives Cu₂O its measured gap, but makes those of CuCl, CuBr and CuI 0.5 to 0.8 eV too wide.", "With r²SCAN, VASP also relaxed the states that are stable or nearly so in a larger supercell, of 144 atoms whose images lie 14.0 Å apart, and corrected them likewise. That changed their energies by −0.02 eV at +1, −0.03 eV at 0 and −0.13 eV at −1. DD-RSH-CAM wasn't run in that cell, and its energies at those charges are given the same changes. A still larger cell might move a level by up to as much again, either way.", "As the Fermi level rises through the gap, the defect's charge goes from +1 to −1. (+1/−1) lies 1.15 eV above the valence-band top and 1.86 eV below the conduction-band bottom. It takes more than one electron at once, but there the charge 0 lies 0.04 eV higher, so near that a negative U isn't shown.", "Counting from the valence-band top, the study from r²SCAN's energies, in HSE06's gap of 2.4 eV, has (+1/0) at 0.77 eV; (0/−1) at 0.87 eV. That puts (+1/0) 1.62 eV and (0/−1) 1.52 eV below HSE06's conduction-band bottom.", "At a charge of +1, it has 4 S at 2.00 to 2.16 Å, where Si had 4 S at 2.06 to 2.22 Å. At a charge of −1, it has 3 S at 2.08 to 2.14 Å, where Si had 4 S at 2.06 to 2.22 Å (of which 1 S is now 2.98 Å away), and one S atom has moved 0.9 Å away from the defect's site.", "The defect's own relaxation in DD-RSH-CAM gained 0.10 eV at +1, 0.08 eV at 0 and 0.10 eV at −1.", "The following capture's numbers are only for information, and aren't settled, since one of its two states isn't counted as stable. At a charge of +1 the defect can capture an electron from the conduction-band bottom, which frees 1.82 eV. The atoms then move, by 3.2 amu^½ Å in mass-weighted distance, and give 0.74 eV to phonons, so the emission peaks at 1.08 eV. Of that relaxation, 0.04 eV is the correction for the cell's size, mostly for the ions' polarisation beyond it. The motion and its forces are only those within the cell. By the forces that set off that motion, the phonons' mean energy is 39 meV, and so the Huang–Rhys factor is 19. That makes the band 0.40 eV wide at half its height in the cold, and 0.50 eV at 300 K. The two states' parabolas cross 0.39 eV up, which is the classical barrier to capture without light. Any error in DD-RSH-CAM's gap passes into these energies. This capture is at the level (+1/0), 1.19 eV above the valence-band top and 1.82 eV below the conduction-band bottom. That isn't among the levels above, since the state at a charge of 0 misses being stable by 0.04 eV where it comes nearest. In that state, with one unpaired electron and 57% of the atoms' spin on one S and one P, it has 4 S at 2.03 to 2.47 Å, where Si had 4 S at 2.06 to 2.22 Å.", "Another form of this crystal is 2 meV per atom lower, so this one may be unstable to a distortion that this supercell can't hold."]}, "run_times": {"this_property": ["Our DFT code, r²SCAN DFPT permittivity and Born charges with their ground state (12 atoms, 72 k-points, further k-points of its own for the field's response): 23 s on 16 vCPUs (AMD EPYC).", "Our DFT code, RPA@r²SCAN dielectric matrix at one q-point with its ground state (12 atoms, 4 k-points, 873 empty bands, 150 eV screening cutoff): 16 s on 16 vCPUs (AMD EPYC).", "Our DFT code, DD-RSH-CAM single point (12 atoms, 60 k-points): 69 s on 16 vCPUs (AMD EPYC).", "Our DFT code, DD-RSH-CAM's screened stand-in single point with band energies (12 atoms, 60 k-points, bands at 7 k-points): 1.8 min on 16 vCPUs (AMD EPYC).", "Our DFT code, r²SCAN single point (12 atoms, 48 k-points): 7 s on 4 vCPUs (AMD EPYC).", "Our DFT code, HSE06 single point with band energies (12 atoms, 60 k-points, bands at 7 k-points): 1.8 min on 16 vCPUs (AMD EPYC).", "Our DFT code, r²SCAN single point with band energies (12 atoms, 90 k-points, bands at 4 k-points): 15 s on 4 vCPUs (AMD EPYC).", "Our DFT code, r²SCAN DFPT Γ-point phonons, permittivity and Born charges with their ground state (12 atoms, 72 k-points, further k-points of its own for the field's response): 42 s on 16 vCPUs (AMD EPYC).", "pydefect, finite-size charge corrections, 17 runs: 2 to 3 s each on 4 vCPUs, summing to 38 s.", "Its runs, timed or not, include those on the perfect crystal, and the semilocal search for the defect's structures."]}}